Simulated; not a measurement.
{"formula": "La4Co3O9", "space_group": "Pnma", "property": "magnetic ordering temperature, exchange couplings and magnons", "method": {"name": "r²SCAN linear response, with a classical Monte Carlo", "program": "The DFT code and UppASD 6.0.2"}, "notes": ["The spins are turned slightly, with all the electrons free to relax, and the energy is mapped on E = −Σ J e·e over pairs of unit vectors, so a positive J favours parallel spins.", "The magnons are from linear spin-wave theory without anisotropy.", "The response leaves out the U with which the crystal was relaxed.", "The Curie–Weiss temperature is much rougher than an ordering temperature, and can have the wrong sign where couplings compete.", "A coupling's neighbours are the number of such pairs that an atom of its first site has, on average.", "With the same couplings, quantum spins S would have mean-field and Curie–Weiss temperatures (S + 1)/S times as large as these classical ones.", "An element's sites are numbered as they come in the structure.", "The remaining notes are on the crystal's structure and ground state.", "In our tests on oxides, the gap in r²SCAN with a U missed measured ones by 0.5 eV on average, and was about as often too wide as too narrow.", "r²SCAN+U can choose the wrong magnetic order, or give one to a crystal that really has none."], "caution": "Some of these results are doubtful; see the notes after them.", "values": {"neel_temperature_K": 182, "mean_field_temperature_K": 317, "curie_weiss_temperature_K": -229, "model_keeps_the_order": true, "magnon_bandwidth_meV": 69, "fastest_magnon_speed_km_per_s": 17, "slowest_magnon_speed_km_per_s": 2.4, "mean_spins_with_what_they_induce_μB": {"Co1": 2.93, "Co2": 2.84}, "chief_couplings": [{"pair": "Co1–Co1", "distance_Å": 3.51, "neighbours": 2, "spins": "opposed", "J_meV": -4.2}, {"pair": "Co1–Co1", "distance_Å": 5.47, "neighbours": 2, "spins": "parallel", "J_meV": -1.4}, {"pair": "Co2–Co2", "distance_Å": 3.95, "neighbours": 4, "spins": "opposed", "J_meV": -16.6}, {"pair": "Co2–Co2", "distance_Å": 5.47, "neighbours": 2, "spins": "parallel", "J_meV": 0.9}, {"pair": "Co2–Co2", "distance_Å": 5.7, "neighbours": 2, "spins": "parallel", "J_meV": 1.8}, {"pair": "Co2–Co2", "distance_Å": 6.83, "neighbours": 1, "spins": "opposed", "J_meV": -0.1}, {"pair": "Co2–Co2", "distance_Å": 6.83, "neighbours": 1, "spins": "opposed", "J_meV": -0.04}, {"pair": "Co2–Co2", "distance_Å": 7.9, "neighbours": 4, "spins": "parallel", "J_meV": 1.1}, {"pair": "Co1–Co2", "distance_Å": 3.99, "neighbours": 2, "spins": "opposed", "J_meV": -12.6}]}, "structure": {"cell": {"a": 5.471, "b": 28.397, "c": 5.7}, "sites": [["La", "8d", 0.2579, 0.0496, 0.0157], ["La", "8d", 0.2349, 0.1724, 0.9814], ["Co", "4c", 0.2036, 0.25, 0.4422], ["Co", "8d", 0.2489, 0.1102, 0.4993], ["O", "4c", 0.3383, 0.25, 0.1132], ["O", "8d", 0.0147, 0.6187, 0.7377], ["O", "8d", -0.0073, 0.6027, 0.2421], ["O", "8d", 0.2168, 0.6892, 0.0767], ["O", "8d", 0.2616, 0.5305, 0.9313]], "relaxed_in": "r²SCAN+U (U = 2.3 eV on Co)", "starting_structure": "a calculated one from the Materials Project"}, "ground_state": {"method": "r²SCAN+U", "program": "dft", "energy_above_hull_meV_per_atom": 20, "magnetic_order": "antiferromagnetic"}, "notes_on_the_results": {"notes": ["In this calculation it is an insulator.", "All of one atom's couplings add up to: Co1 +29.1, Co2 +90.5 meV. In such a sum each counts as positive where it favours this order. The model fades them out between 7 and 14 Å, and each sum is of the faded ones, though the chief couplings are given whole. In the model, parallel spins lie 65 meV per spin above this order, with the structure held.", "In the model this order is stable against every small turn, so no spiral, canting or other order lies lower.", "In one direction its order has next to no stiffness, since its layers or chains are hardly coupled or since couplings cancel, and a lone layer or chain of such spins never quite orders. So the Monte Carlo's figure is only an estimate: the temperature at which the order spreads across the finite sample that was simulated, or across one of its layers. Whether and where the real crystal orders would depend on its anisotropy and on quantum fluctuations, which are left out.", "The response is on a k-mesh of 30 points, with a smearing of 0.05 eV."]}, "run_times": {"this_property": ["r²SCAN single point (64 atoms, 25 k-points, spin-polarised, light settings): 3.4 min on 16 vCPUs (AMD EPYC).", "r²SCAN single point with exchange couplings (64 atoms, 30 k-points, spin-polarised): 33 min on 60 vCPUs (Intel Xeon).", "UppASD, classical Heisenberg Monte Carlo temperature scan with the model's ground state and spin waves (12 spins and 892 couplings per cell, supercells of some thousands of spins): 6.3 min on 2 vCPUs (AMD EPYC).", "Together these used 34 vCPU-hours."]}}